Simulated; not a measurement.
{"formula": "Sc6FeP2", "space_group": "Pmc2_1", "property": "relaxed structure and formation energy", "method": {"name": "r²SCAN", "program": "dft", "known_error": "On magnetic metals in our tests, it missed measured formation enthalpies by 0.08 eV per atom and volumes by 2% on average. Its competing phases and elements may have used any of our builds. Put on one zero, their energies agreed within 0.13 meV per atom in nine of ten, but about one magnetic run in fifty ended in another state."}, "notes": ["A learned potential took the relaxation's first steps, and DFT finished it. No distortion of lower symmetry was looked for, except any that an order of spins or orbitals brings, so the crystal may be unstable against one.", "The hull is built from a list of measured and predicted phases of these elements, in the same method. Most of those were relaxed by a learned potential and then loosely by DFT, which in a few left the potential's cell as it was.", "In our tests the cohesive energies of 22 transition metals missed by 0.4 eV per atom on average, and a compound carries its elements' errors in proportion.", "The states at the Fermi level are averaged over about 0.1 eV.", "A label such as Sc1 counts that element's sites, in the structure's order.", "r²SCAN puts the magnetic metals Cr, Fe and Co too low in energy beside many of their compounds, so one that has been made can seem unstable, most of all where that element is among its competing phases. In our tests, the formation energies of CoSb, Co₂P, Zr₂Co, HfCo₂, FeGe, FeSi and Cr₃Si lay about 0.1 to 0.2 eV per atom above measured ones, but those of Pt's alloys with Cr or Fe (CrPt₃, FePt, FePt₃ and Fe₃Pt) lay about as far below.", "r²SCAN can give a metal moments that are too large, or that the real one lacks, and can choose the wrong order."], "caution": "Some of these results are doubtful; see the notes after them.", "structure": {"cell": {"a": 3.865, "b": 12.363, "c": 7.185}, "sites": [["Sc", "2a", 0, 0.0407, 0], ["Sc", "2a", 0, 0.2503, 0.37], ["Sc", "2a", 0, 0.4557, 0.9904], ["Sc", "2b", 0.5, 0.1281, 0.6673], ["Sc", "2b", 0.5, 0.2473, 0.0368], ["Sc", "2b", 0.5, 0.3739, 0.6578], ["Fe", "2a", 0, 0.2593, 0.7962], ["P", "2b", 0.5, 0.0824, 0.2919], ["P", "2b", 0.5, 0.4165, 0.2839]], "relaxed_in": "r²SCAN", "before_relaxation": {"source": "a calculated one from the Alexandria database", "space_group": "P-62m", "cell": {"a": 7.173, "c": 3.792}, "sites": [["Sc", "3f", 0.4073, 0, 0], ["Sc", "3g", 0.7538, 0, 0.5], ["Fe", "1a", 0, 0, 0], ["P", "2d", "1/3", "2/3", 0.5]]}}, "values": {"formation_energy_eV_per_atom": -0.763, "energy_above_hull_meV_per_atom": 57, "cohesive_energy_eV_per_atom": 4.72, "band_gap_eV": 0.0, "states_at_fermi_level_per_eV_per_atom": 0.58, "unenhanced_sommerfeld_coefficient_mJ_per_K2_per_mol_of_atoms": 1.36, "density_g_per_cm3": 3.75, "volume_Å3_per_atom": 19.08, "magnetic_order": "ferrimagnetic", "kind_of_order_is_decided_in_this_method": true, "net_moment_μB_per_formula_unit": 2.41, "dimensions_of_bonding": 3, "is_polar": true, "nearest_neighbours_Å": {"Sc–Fe": 2.59, "Sc–P": 2.74}, "neighbours": {"Sc1, Sc2 and Sc3": "4 P at 2.88 to 2.90 Å, 1 Fe at 2.80 to 3.07 Å and 6 Sc at 3.08 to 3.26 Å", "Sc4, Sc5 and Sc6": "2 Fe at 2.59 to 2.69 Å, 2 P at 2.74 to 2.76 Å and 8 Sc at 3.04 to 3.26 Å", "Fe": "9 Sc at 2.59 to 3.07 Å", "P1 and P2": "9 Sc at 2.74 to 2.90 Å"}, "shortest_distances_of_other_pairs_Å": {"Fe–Fe": 3.87}, "lowest_mixture_of_other_formulas": [{"formula": "Sc3P", "space_group": "Pnma", "share_of_atoms": 0.741, "formation_energy_eV_per_atom": -0.893, "structure_is_from": "the Materials Project"}, {"formula": "ScFe2", "space_group": "Fd-3m", "share_of_atoms": 0.167, "formation_energy_eV_per_atom": -0.164, "structure_is_from": "the Materials Project"}, {"formula": "Sc3P2", "space_group": "Pnma", "share_of_atoms": 0.093, "formation_energy_eV_per_atom": -1.425, "structure_is_from": "the Materials Project"}], "energy_above_that_mixture_meV_per_atom": 57}, "notes_on_the_results": {"notes": ["The crystal's relaxation began in space group P-62m with 9 atoms in the primitive cell, and didn't keep that symmetry.", "Through their 4 P, Sc1 to Sc3 each share edges with 8 Sc, and corners with 16 Sc (Sc–P–Sc 69 to 138°). Through their 2 P, Sc4 to Sc6 each share edges with 2 Sc, and corners with 12 Sc (Sc–P–Sc 69 to 138°). That count leaves out Fe.", "The formation energy is relative to hcp Sc (ferromagnetic in r²SCAN, unlike the real metal; the moments lower that metal by about 40 meV per Sc atom), ferromagnetic bcc Fe and black P (measured enthalpies usually start from red P or else from white P, which lies higher).", "Another structure of this formula, one built by analogy with a form of Sc₆FeSb₂, in space group P-62m, lies 2 meV per atom above the crystal, which counts as a tie, and has nearly the same volume."]}, "run_times": {"relaxation_and_ground_state": ["The learned potential PET-OMat, first guess at the structure, which DFT may not use (9 atoms): 16 s on 4 vCPUs (AMD EPYC).", "r²SCAN single point, 3 runs (9 atoms, spin-polarised): from 42 s (96 k-points) to 73 s (360 k-points, light settings) on 4 vCPUs (AMD EPYC), summing to 3.0 min.", "r²SCAN relaxation, 5 runs (spin-polarised): from 19 s (9 atoms, 270 k-points, 2 steps) to 3.9 min (36 atoms, 56 k-points, 11 steps) on 16 vCPUs (AMD EPYC), summing to 8.9 min.", "r²SCAN single point, 7 runs (9 atoms): from 16 s (360 k-points, light settings) to 65 s (637 k-points, spin-polarised) on 4 vCPUs (AMD EPYC), summing to 5.4 min.", "r²SCAN single point, 12 runs (spin-polarised): from 16 s (18 atoms, 135 k-points, light settings) to 2.7 min (36 atoms, 156 k-points) on 16 vCPUs (AMD EPYC), summing to 13 min.", "r²SCAN single point with band energies (18 atoms, 270 k-points, bands at 147 k-points, spin-polarised): 2.1 min on 16 vCPUs (AMD EPYC).", "Together these used 7.1 vCPU-hours."]}}